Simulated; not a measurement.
{"material": "amorphous SiO₂/largely crystalline HfO₂ with an oxide layer of 75% Lu and 25% Ho", "family": "dipole layers between amorphous silica and largely crystalline hafnia", "design": {"dopant": "Ho", "codopant": "Lu", "share": 75}, "added_cations_1e14_per_cm2": {"Ho": 1.81, "Lu": 5.44}, "method": "Learned potentials made this structure. NEP89 quenched the two films, and PET-MAD relaxed them, and then, with every mass set to 25 u, melted the middle of the stack at 5000 K, held it at 3200 K for 4.5 ps, cooled it to 1400 K in 9 ps and then to 100 K, and relaxed it. r²SCAN in our DFT code at 500 eV (PAW, Γ point, dipole correction) then relaxed it for up to 12 steps, towards 0.12 eV/Å. Atoms tagged 0 stayed where the potentials put them, and those tagged 2 moved as one body. The undoped stacks' and crystalline oxides' values were calculated beforehand in our DFT code, with the same PAW files. A threshold shift is the vacuum step of a blank, which is the same stack with a layer of HfO₂, less this stack's. The learned potential is poor for open 4f shells, so it melted Y in place of Ho, and only the DFT relaxation tells the two apart. There Ho is trivalent, with its 4f electrons held in the core, so their levels are left out of the gap.", "check_against_measurements": "This method missed its check: for six elements, differences between mean shifts were 0.32 V off, where 0.25 was allowed and predicting no change gives 0.44. That supports a large change's direction, and not its size. The other quantities are unchecked. No measured shift was compared for Ho. No measured shift was compared for Lu.", "limits": "There is no silicon channel, gate metal or fixed charge, and the layer was put at the interface by hand. The potentials have no explicit long-range electrostatics. PET-MAD's energies favour large dipoles more than r²SCAN's do, so it probably exaggerates differences between layers. The slab's free faces can set its gap. The melt's height is fixed by an assumed volume for each oxide, which the added thickness mostly repeats.", "note": "This is one small glass. Its step scatters from glass to glass by 0.6 to 1.2 V, depending on the layer, so only the mean of many is a prediction. A state's shares are as our DFT code divides it among the atoms, and another division would give other shares.", "caution": "Some of these results are doubtful; see the notes after them.", "zero_of_the_shifts": "The blank only adds HfO₂ to HfO₂, which should shift nothing, yet its vacuum step lies 0.26 ± 0.05 V from that of the stack with no layer, for an unknown cause. So the zero of these shifts is unsure by about that much, and those from the blank were mostly more negative than the measured ones. This layer's mean shift is negative from the blank and positive from the stack with no layer, so the calculation doesn't show which way it moves a threshold.", "threshold_shift_of_all_cells_V": {"mean": -0.136, "standard_error": 0.077, "cells": 128, "mean_from_the_stack_with_no_layer": 0.129}, "r2SCAN": {"vacuum_step_hafnia_less_silica_eV": -2.088, "slab_gap_eV": 4.145, "highest_filled_state_shares": {"Si": 0.03, "O": 0.96, "Hf": 0.0, "Lu": 0.0, "Ho": 0.01}, "lowest_empty_state_shares": {"Si": 0.0, "O": 0.4, "Hf": 0.59, "Lu": 0.0, "Ho": 0.0}, "threshold_shift_V": 0.256, "largest_force_left_eV_per_angstrom": 0.103, "dopants": {"Ho": {"effective_coordination_number": 4.48, "oxygen_bond_angstrom": 2.189, "share_of_its_oxygens_on_Si": 0.55, "share_of_its_oxygens_on_Hf": 0.55}, "Lu": {"effective_coordination_number": 5.47, "oxygen_bond_angstrom": 2.2, "share_of_its_oxygens_on_Si": 0.42, "share_of_its_oxygens_on_Hf": 0.62}}, "Si_O_Si_bridges": 41, "oxygens_on_one_Si": 14, "O_O_bonds": 0}, "structure_from_the_learned_potentials": {"cell_angstrom": [10.5, 10.5, 29.0], "elements": "Si O O O O Si O Si O O O O O O O O Si O O O O Si Si O Si Si Si Si O O O O O O O O O Si O O O Si Si O O O Si O Si Si Si Si O O Si O O O O O O O Si Si O O Si Si O Si O O Hf O O O Hf O O Hf O Hf Hf Hf O O O Hf Hf Hf O O O O O O O O O O O Hf O Hf Hf O O O Hf Hf O Hf O Hf O O O O O Hf Hf O O O O O Hf O O O O Hf Hf O Hf O O O O O O O Hf Hf O O O Lu O Lu O O Ho O O Ho Lu O Lu O O Lu O Lu", "tags": "11111001100110100000000001110111011111111100100110011011011010110000000121211111112121121212121212212222112111111121222221222111221221112222122211111111111111111111", "positions_angstrom": [[3.892, 0.716, 11.865], [6.115, 4.076, 11.594], [9.376, 7.244, 13.829], [2.712, 6.627, 12.088], [4.002, 0.018, 10.397], [8.188, 0.898, 6.85], [1.486, 5.811, 5.201], [4.051, 9.678, 14.597], [0.389, 5.707, 12.34], [5.612, 6.841, 7.197], [10.018, 4.666, 8.46], [8.248, 3.422, 10.123], [9.339, 4.695, 14.217], [2.063, 1.444, 7.821], [9.043, 9.138, 10.158], [3.98, 1.221, 5.872], [5.26, 0.381, 6.443], [0.76, 6.857, 7.516], [5.217, 0.581, 8.043], [10.128, 4.132, 5.954], [8.543, 2.496, 7.176], [6.962, 6.324, 7.996], [1.515, 7.2, 6.11], [6.756, 0.891, 6.038], [4.861, 9.972, 9.152], [1.382, 6.436, 11.236], [9.445, 2.367, 10.537], [7.125, 9.578, 14.766], [9.312, 0.175, 5.876], [5.239, 1.606, 12.06], [8.268, 5.555, 11.84], [3.407, 2.926, 16.147], [3.102, 7.544, 6.324], [10.246, 9.829, 12.301], [3.244, 10.364, 15.832], [2.589, 1.592, 12.063], [6.3, 9.43, 9.765], [9.012, 0.316, 12.736], [1.142, 10.245, 10.089], [10.282, 1.713, 9.251], [6.787, 5.551, 9.471], [3.562, 4.0, 14.953], [1.259, 4.335, 5.914], [4.125, 8.691, 8.458], [1.54, 5.637, 9.826], [7.865, 5.227, 7.13], [2.407, 1.551, 6.191], [0.678, 7.824, 10.837], [9.398, 5.854, 13.012], [0.943, 5.465, 8.337], [9.067, 4.085, 7.209], [7.785, 9.161, 9.151], [8.658, 1.196, 11.42], [0.387, 9.993, 7.74], [0.026, 9.268, 10.8], [6.922, 2.762, 13.777], [1.448, 0.438, 5.495], [3.835, 10.077, 13.063], [4.489, 3.497, 13.728], [7.754, 7.709, 8.429], [10.461, 3.07, 11.525], [8.077, 10.421, 8.195], [7.383, 4.674, 10.74], [5.729, 2.984, 12.743], [0.643, 8.482, 5.557], [5.111, 9.277, 6.118], [0.287, 9.986, 6.117], [4.492, 8.036, 7.002], [2.027, 2.975, 5.457], [0.948, 0.635, 8.741], [1.867, 4.512, 7.417], [0.857, 2.318, 15.41], [8.494, 9.719, 22.261], [8.524, 4.492, 18.342], [4.613, 9.712, 23.747], [6.023, 2.827, 19.535], [10.25, 0.99, 19.666], [3.58, 1.023, 18.142], [8.864, 7.948, 18.006], [7.58, 6.315, 18.37], [8.804, 9.667, 20.07], [4.752, 8.018, 19.594], [0.659, 0.958, 23.358], [1.968, 9.771, 17.606], [7.379, 0.97, 21.977], [8.761, 6.322, 20.123], [5.97, 6.044, 19.493], [5.91, 0.965, 23.371], [10.11, 4.448, 19.658], [3.251, 6.203, 22.267], [6.275, 0.752, 18.021], [1.804, 9.705, 23.785], [6.281, 8.06, 17.974], [4.613, 6.207, 23.748], [0.97, 1.169, 17.82], [1.806, 6.202, 23.785], [0.978, 6.413, 15.76], [7.058, 6.219, 23.799], [1.808, 2.704, 23.784], [5.604, 10.3, 15.003], [4.663, 4.463, 21.783], [0.661, 7.956, 23.362], [4.659, 0.96, 21.786], [0.66, 4.455, 23.361], [2.314, 2.755, 18.372], [0.548, 9.776, 16.112], [4.616, 2.715, 23.74], [3.519, 6.317, 20.115], [7.62, 2.568, 18.192], [10.256, 7.994, 19.628], [0.976, 8.009, 17.927], [4.896, 0.858, 19.708], [2.076, 4.314, 14.298], [9.985, 1.071, 16.036], [9.906, 0.97, 21.774], [8.892, 0.851, 18.093], [9.91, 7.964, 21.778], [4.663, 7.955, 21.789], [9.863, 9.719, 23.732], [5.91, 4.465, 23.373], [8.496, 6.219, 22.266], [3.617, 7.994, 17.866], [7.381, 7.967, 21.981], [7.059, 2.716, 23.793], [7.056, 9.716, 23.79], [0.862, 9.798, 19.58], [4.778, 4.433, 19.743], [3.504, 2.656, 20.131], [2.132, 0.955, 21.97], [9.865, 6.213, 23.74], [8.79, 2.63, 20.074], [8.494, 2.72, 22.262], [3.249, 9.706, 22.268], [3.613, 9.698, 20.105], [7.535, 9.67, 18.433], [6.809, 8.036, 14.959], [9.908, 4.467, 21.777], [2.137, 7.954, 21.977], [7.381, 4.472, 21.982], [2.133, 4.455, 21.971], [8.953, 2.856, 16.414], [9.867, 2.715, 23.734], [5.912, 7.962, 23.375], [3.249, 2.707, 22.263], [0.854, 2.734, 19.857], [3.508, 4.448, 18.243], [8.176, 10.022, 15.966], [2.469, 6.533, 14.139], [6.119, 9.657, 19.916], [7.529, 4.003, 15.285], [4.033, 5.509, 15.386], [6.301, 3.012, 16.741], [1.076, 2.484, 13.154], [0.733, 6.176, 19.76], [3.879, 8.089, 14.762], [9.868, 7.947, 15.816], [2.2, 6.244, 18.205], [7.0, 5.788, 16.517], [5.334, 7.149, 16.142], [0.896, 4.307, 17.883], [9.692, 1.149, 13.962], [0.307, 4.306, 15.795], [7.715, 10.038, 13.332], [4.888, 1.422, 16.411]]}, "structure_after_r2SCAN": {"cell_angstrom": [10.5, 10.5, 29.0], "elements": "Si O O O O Si O Si O O O O O O O O Si O O O O Si Si O Si Si Si Si O O O O O O O O O Si O O O Si Si O O O Si O Si Si Si Si O O Si O O O O O O O Si Si O O Si Si O Si O O Hf O O O Hf O O Hf O Hf Hf Hf O O O Hf Hf Hf O O O O O O O O O O O Hf O Hf Hf O O O Hf Hf O Hf O Hf O O O O O Hf Hf O O O O O Hf O O O O Hf Hf O Hf O O O O O O O Hf Hf O O O Lu O Lu O O Ho O O Ho Lu O Lu O O Lu O Lu", "tags": "11111001100110100000000001110111011111111100100110011011011010110000000121211111112121121212121212212222112111111121222221222111221221112222122211111111111111111111", "positions_angstrom": [[3.982, 0.844, 11.717], [6.305, 4.187, 11.684], [9.549, 7.296, 13.683], [2.916, 6.858, 11.81], [3.942, 0.064, 10.31], [8.188, 0.898, 6.85], [1.486, 5.811, 5.201], [4.261, 9.74, 14.389], [0.667, 5.816, 12.268], [5.612, 6.841, 7.197], [10.018, 4.666, 8.46], [8.234, 3.434, 10.031], [9.581, 4.713, 13.95], [2.063, 1.444, 7.821], [9.026, 9.144, 10.161], [3.98, 1.221, 5.872], [5.26, 0.381, 6.443], [0.76, 6.857, 7.516], [5.217, 0.581, 8.043], [10.128, 4.132, 5.954], [8.543, 2.496, 7.176], [6.962, 6.324, 7.996], [1.515, 7.2, 6.11], [6.756, 0.891, 6.038], [4.861, 9.972, 9.152], [1.552, 6.539, 11.071], [9.506, 2.453, 10.389], [7.308, 9.554, 14.509], [9.312, 0.175, 5.876], [5.4, 1.652, 11.781], [8.5, 5.636, 11.655], [3.571, 3.015, 15.982], [3.102, 7.544, 6.324], [10.345, 9.76, 12.25], [3.495, 10.488, 15.6], [2.75, 1.807, 11.941], [6.292, 9.435, 9.779], [9.182, 0.364, 12.572], [1.135, 10.29, 10.098], [10.306, 1.758, 9.131], [6.789, 5.577, 9.472], [3.781, 4.026, 14.746], [1.259, 4.335, 5.914], [4.125, 8.691, 8.458], [1.655, 5.606, 9.765], [7.865, 5.227, 7.13], [2.407, 1.551, 6.191], [0.677, 7.8, 10.614], [9.62, 5.938, 12.832], [0.943, 5.465, 8.337], [9.067, 4.085, 7.209], [7.771, 9.164, 9.145], [8.838, 1.23, 11.265], [0.387, 9.993, 7.74], [0.036, 9.245, 10.724], [7.202, 2.576, 13.585], [1.448, 0.438, 5.495], [3.958, 10.221, 12.907], [4.805, 3.251, 13.759], [7.754, 7.709, 8.429], [10.522, 3.257, 11.295], [8.077, 10.421, 8.195], [7.496, 4.737, 10.684], [5.978, 2.892, 12.617], [0.643, 8.482, 5.557], [5.111, 9.277, 6.118], [0.287, 9.986, 6.117], [4.492, 8.036, 7.002], [2.027, 2.975, 5.457], [0.948, 0.635, 8.741], [1.867, 4.512, 7.417], [1.101, 2.464, 15.129], [8.913, 9.847, 21.874], [8.978, 4.629, 17.931], [5.032, 9.84, 23.361], [6.423, 2.931, 19.218], [10.639, 1.127, 19.296], [3.981, 1.159, 17.806], [9.274, 8.034, 17.632], [7.972, 6.425, 17.99], [9.193, 9.783, 19.673], [5.159, 8.132, 19.218], [1.078, 1.085, 22.972], [2.318, 9.951, 17.284], [7.798, 1.098, 21.591], [9.16, 6.437, 19.749], [6.39, 6.146, 19.135], [6.33, 1.093, 22.985], [10.52, 4.589, 19.292], [3.67, 6.331, 21.88], [6.672, 0.896, 17.615], [2.223, 9.833, 23.399], [6.681, 8.153, 17.616], [5.032, 6.334, 23.362], [1.353, 1.307, 17.494], [2.225, 6.33, 23.399], [1.268, 6.487, 15.492], [7.478, 6.346, 23.413], [2.228, 2.832, 23.398], [5.82, 10.322, 14.781], [5.082, 4.59, 21.397], [1.08, 8.083, 22.976], [5.078, 1.088, 21.4], [1.08, 4.583, 22.975], [2.722, 2.887, 18.032], [0.841, 9.923, 15.798], [5.035, 2.842, 23.354], [3.93, 6.443, 19.754], [7.989, 2.689, 17.845], [10.65, 8.13, 19.263], [1.379, 8.164, 17.565], [5.315, 0.984, 19.326], [2.358, 4.37, 14.002], [10.288, 1.183, 15.73], [10.325, 1.097, 21.388], [9.274, 0.968, 17.711], [10.33, 8.092, 21.392], [5.083, 8.082, 21.402], [10.283, 9.846, 23.346], [6.329, 4.593, 22.987], [8.916, 6.346, 21.88], [4.063, 8.018, 17.487], [7.8, 8.094, 21.595], [7.478, 2.844, 23.407], [7.475, 9.844, 23.404], [1.247, 9.935, 19.252], [5.191, 4.555, 19.369], [3.907, 2.799, 19.766], [2.552, 1.083, 21.584], [10.284, 6.341, 23.353], [9.168, 2.759, 19.681], [8.914, 2.847, 21.876], [3.668, 9.834, 21.882], [4.008, 9.805, 19.709], [7.913, 9.779, 18.013], [6.89, 8.038, 14.53], [10.327, 4.595, 21.391], [2.556, 8.082, 21.59], [7.8, 4.6, 21.596], [2.552, 4.582, 21.585], [9.181, 2.951, 16.061], [10.286, 2.843, 23.348], [6.331, 8.09, 22.989], [3.668, 2.834, 21.877], [1.233, 2.865, 19.524], [3.91, 4.6, 17.896], [8.384, 9.923, 15.718], [2.712, 6.584, 13.848], [6.515, 9.795, 19.516], [7.731, 4.077, 14.94], [4.323, 5.531, 15.059], [6.56, 3.214, 16.494], [1.172, 2.695, 12.895], [1.132, 6.32, 19.402], [4.048, 8.16, 14.54], [10.257, 8.08, 15.569], [2.583, 6.367, 17.839], [7.327, 5.88, 16.181], [5.583, 7.174, 15.865], [1.291, 4.437, 17.566], [9.914, 1.247, 13.723], [0.518, 4.419, 15.571], [7.862, 10.126, 13.119], [5.239, 1.599, 16.033]]}, "notes_on_the_results": {"known_limit": "Where our DFT code holds a lanthanide's 4f shell in the core, it uses pslibrary's PAW files with an added f projector. That projector was set by agreement with VASP, so a repeat in VASP isn't wholly independent. "}, "run_times": ["melt and quench of 2 cells with the learned potential PET-MAD, 64 runs (164 atoms): 2,231 to 6,120 s each on 4 vCPUs (AMD EPYC, Intel Xeon).", "r²SCAN relaxation in our DFT code, 128 runs (164 atoms): 119 to 1,340 s each on 16 vCPUs (AMD EPYC, Intel Xeon).", "HSE06 single point in our DFT code, 4 runs (164 atoms): 562 to 1,025 s each on 16 vCPUs (AMD EPYC, Intel Xeon)."]}